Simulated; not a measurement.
{"formula": "ZrNiAl2", "space_group": "Pnma", "property": "orbital make-up of the electronic states", "method": {"name": "r²SCAN, with Löwdin's projections of the states", "program": "our DFT code", "known_error": "In our tests on 61 crystals, our DFT code and VASP agreed within 0.05 eV on a centre and 1 point on a share nine times in ten, but another choice of orbitals often changes a share by 10 to 60% of itself, and typically moves a centre by 0.1 eV, or by 0.3 for an early metal's d and 0.7 for a metal's p."}, "notes": ["Our DFT code projects the states on free atoms' orbitals, made orthogonal by Löwdin's method, and our own script averages over energy, so counts and shares are approximate.", "A shell's centre is the mean energy of the middle 80% of its filled states, over all its element's atoms, and its marks are the means around their 10% and 90% points. Its count includes its share of the bonds, so a formally empty shell has one too.", "Energies are from the Fermi level, and states are counted down to −12 eV, or −17 for Zr 4d and Al 3p. A shell may have gaps between its marks, so its centre is a mean and needn't be a level. Weight in a distant band can pull a mark far out, and the centre too.", "Densities of states are of both spins, and are converged to about 5%, except beside narrow peaks and in dips. Those at the Fermi level are averaged over about 0.1 eV, so beside a steep edge they take in its tail.", "The rest of the states lies in shells that aren't named, such as most elements' outer s, or in no orbital, as between the atoms. Most metals' empty p shells aren't projected on, so their neighbours' counts and shares take in part of that weight."], "values": {"filled_shells": {"Zr 4d": {"electrons_per_atom": 3.1, "centre_eV": -2.16, "lower_mark_eV": -5.4, "upper_mark_eV": -0.4}, "Ni 3d": {"electrons_per_atom": 8.9, "centre_eV": -2.45, "lower_mark_eV": -3.6, "upper_mark_eV": -1.2}, "Al 3p": {"electrons_per_atom": 2.4, "centre_eV": -3.34, "lower_mark_eV": -7.0, "upper_mark_eV": -0.8}}, "states_at_the_fermi_level_per_eV_per_atom": 0.3, "mean_states_per_eV_per_atom_in_ranges_from_the_fermi_level": {"−1.5 to 0 eV": 0.66, "−0.3 to 0 eV": 0.36, "0 to 0.3 eV": 0.41, "0 to 1.5 eV": 0.54}, "shares_at_the_fermi_level_percent": {"Zr 4d": 49, "Ni 3d": 22, "Al 3p": 21, "the rest": 8}, "states_at_the_fermi_level_per_eV_per_atom_of_its_element": {"Zr 4d": 0.6, "Ni 3d": 0.26, "Al 3p": 0.13}}, "structure": {"cell": {"a": 7.399, "b": 6.501, "c": 5.225}, "sites": [["Zr", "4c", 0.0298, 0.25, 0.1086], ["Ni", "4c", 0.4017, 0.25, 0.8633], ["Al", "8d", 0.1803, 0.0511, 0.6037]], "relaxed_in": "r²SCAN", "starting_structure": "a calculated one from the Alexandria database"}, "ground_state": {"method": "r²SCAN", "program": "our DFT code", "energy_above_hull_meV_per_atom": 35, "magnetic_order": "none"}, "notes_on_the_results": {"notes": ["Within 1.5 eV of the Fermi level the density of states, per eV and atom and averaged over about 0.1 eV, is highest (1.05) at the lower end of that range. Within 1.5 eV of the Fermi level it is lowest (0.30) at +0.05 eV.", "The remaining notes are on the crystal's structure and ground state.", "Another structure of this formula, one from Alexandria in space group Cmcm, lies 30 meV per atom below the crystal."]}, "run_times": {"this_property": ["Our DFT code, r²SCAN single point with density of states (16 atoms, 210 k-points, 1,170-point k-mesh for the density of states): 89 s on 16 vCPUs (Intel Xeon)."]}}